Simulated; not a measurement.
{"formula": "WCrAl", "space_group": "Pnma", "property": "magnetic ground state among collinear orders", "method": {"name": "r²SCAN", "program": "dft", "known_error": "On metals of V to Ni other than oxides and halides in our tests, it told rightly whether a magnet has a net moment or is an antiferromagnet in 82 of 96, made strong magnets' net moments 14% too large on average, and gave moments to 13 of 22 that have no magnetic order. Its competing phases and elements may have used any of our builds. Put on one zero, their energies agreed within 0.13 meV per atom in nine of ten, but about one magnetic run in fifty ended in another state."}, "notes": ["The moments are spins alone, and a site's is that within a sphere whose radius is about 0.4 of its atom's shortest bond.", "The values with spin–orbit coupling rest on a further run, with no atom moved and the spins started along c. All the others leave it out.", "r²SCAN puts the magnetic metals Cr, Fe and Co too low in energy beside many of their compounds, so one that has been made can seem unstable, most of all where that element is among its competing phases.", "Plain r²SCAN's moments in the antiferromagnetic metals that we tested were about right where the measured ones are large, but 1 to 2 μB too high where those are about 2 μB or less. Plain r²SCAN also gives moments, small or large, to many metals that have no magnetic order."], "caution": "Some of these results are doubtful; see the notes after them.", "structure": {"cell": {"a": 5.992, "b": 3.132, "c": 9.087}, "sites": [["W", "4c", 0.1195, 0.25, 0.0891], ["Cr", "4c", 0.1244, 0.25, 0.7468], ["Al", "4c", 0.1288, 0.25, 0.4105]], "relaxed_in": "r²SCAN", "starting_structure": "a calculated one from the Alexandria database"}, "values": {"magnetic_order": "antiferromagnetic", "kind_of_order_is_decided_in_this_method": true, "net_moment_μB_per_formula_unit": 0.0, "site_moments_μB": {"W": [0.5, -0.5], "Cr": [1.71, -1.71]}, "with_spin_orbit": {"sizes_of_spin_moments_μB": {"W": 0.49, "Cr": 1.7}}, "without_it_on_the_same_k_points": {"sizes_of_spin_moments_μB": {"W": 0.5, "Cr": 1.71}}, "list_of_orders": [{"order": "the ground state's order (spins opposed in none of the Cr–Cr pairs at 3.00 Å, none at 3.09 Å and all at 4.99 Å)", "energy_meV_per_magnetic_atom": -100}, {"order": "parallel spins (1.3 μB on Cr)", "energy_meV_per_magnetic_atom": 0}, {"order": "spins opposed in half of the Cr–Cr pairs at 3.00 Å, none at 3.09 Å and all at 4.99 Å (1.3 μB on Cr)", "energy_meV_per_magnetic_atom": 44}, {"order": "spins opposed in half of the Cr–Cr pairs at 3.00 Å, none at 3.09 Å and none at 4.99 Å (1.3 μB on Cr)", "energy_meV_per_magnetic_atom": 49}, {"order": "spins opposed in all of the Cr–Cr pairs at 3.00 Å, none at 3.09 Å and all at 4.99 Å (0.9 μB on Cr)", "energy_meV_per_magnetic_atom": 106}]}, "ground_state": {"method": "r²SCAN", "program": "dft", "energy_above_hull_meV_per_atom": 123}, "notes_on_the_results": {"notes": ["By their coarse meshes of k-points, the list's energies can be several meV off.", "Spins are parallel out to 4.33 Å, and opposed in all of the Cr–Cr pairs at 4.98 Å and in all at 5.04 Å. The spins form alternating (001) layers, 4.5 Å apart.", "This is the lowest state found from 16 collinear starts. The list's distances and energies, per Cr, are from rougher runs with fewer k-points, on the structure relaxed from parallel spins. With the two compared states relaxed and with the full k-points, this state lies 110 meV per Cr below parallel spins. The list leaves out further states, from +64 up."]}}